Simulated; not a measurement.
{"material": "VNi2", "structure_type": "space group Immm", "space_group": "Immm (71)", "method": "Plane-wave PAW DFT, on a perfect, fully ordered crystal. r²SCAN, PBEsol and RPBE each relaxed it at 0 K within its space group, and searched its primitive cell for a lower electronic or magnetic state. Each keeps its own lattice. The main method is r²SCAN, whose lattice and moments any further method takes, with no such search. Spin–orbit coupling is left out unless it's named. The linearised Boltzmann equation was solved with harmonic phonons and their couplings from density-functional perturbation theory. It leaves out thermal expansion, anharmonicity, defects, and scattering by other electrons or by spins. A mean resistivity is that of the mean conductivity. A mean free path is the Fermi surface's ρλ over the resistivity, unless it's weighted by the current.", "lab_check": "This method missed its lab check. At room temperature the main method differed from the measured phonon-limited resistivities of 10 compounds by a factor of 1.6 on average (7 too low). Studies of one compound can differ by 70%. It differed from 16 less certain values, most of which include defects' resistance, by a factor of 1.9 on average (15 too low).", "conventional_cell_by_method": {"r²SCAN": {"a_A": 2.502, "b_A": 3.5327, "c_A": 7.534}, "PBEsol": {"a_A": 2.4956, "b_A": 3.5206, "c_A": 7.505}, "RPBE": {"a_A": 2.561, "b_A": 3.5846, "c_A": 7.684}}, "primitive_cell_in_r²SCAN": {"vectors_A": [[-1.251, 1.7664, 3.767], [1.251, -1.7664, 3.767], [1.251, 1.7664, -3.767]], "fractional_sites": [["V", 0.0, 0.0, 0.0], ["Ni", 0.3318, 0.3318, 0.0], ["Ni", 0.6682, 0.6682, 0.0]]}, "by_method": {"r²SCAN": {"resistivity_uohm_cm": {"295 K": {"along a": 9.44, "along b": 13.2, "along c": 41.8, "mean": 14.6}, "373 K": {"along a": 12.3, "along b": 17.2, "along c": 54.5, "mean": 19.0}, "673 K": {"along a": 23.0, "along b": 32.2, "along c": 100.0, "mean": 35.5}}, "at_295_K": {"mean_free_path_nm": {"along a": 4.47, "along b": 5.0, "along c": 4.7}, "current_weighted_mean_free_path_nm": {"along a": 6.14, "along b": 5.5, "along c": 5.51}}, "on_the_0_K_Fermi_surface": {"electron_phonon_coupling": 0.394, "transport_coupling": {"along a": 0.533, "along b": 0.388, "along c": 0.439}, "log_mean_phonon_meV": 22.2, "squared_plasma_energy_eV2": {"along a": 49.1, "along b": 29.3, "along c": 10.5}}}, "PBEsol": {"resistivity_uohm_cm": {"295 K": {"along a": 9.01, "along b": 12.2, "along c": 38.1, "mean": 13.7}, "373 K": {"along a": 11.7, "along b": 16.0, "along c": 49.5, "mean": 17.9}, "673 K": {"along a": 22.0, "along b": 30.1, "along c": 91.3, "mean": 33.5}}, "at_295_K": {"mean_free_path_nm": {"along a": 4.7, "along b": 5.2, "along c": 4.76}, "current_weighted_mean_free_path_nm": {"along a": 6.12, "along b": 5.58, "along c": 5.46}}, "on_the_0_K_Fermi_surface": {"electron_phonon_coupling": 0.367, "transport_coupling": {"along a": 0.472, "along b": 0.358, "along c": 0.412}, "log_mean_phonon_meV": 23.0, "squared_plasma_energy_eV2": {"along a": 47.3, "along b": 29.3, "along c": 10.8}}}, "RPBE": {"resistivity_uohm_cm": {"295 K": {"along a": 11.1, "along b": 14.7, "along c": 45.8, "mean": 16.7}, "373 K": {"along a": 14.4, "along b": 19.1, "along c": 59.1, "mean": 21.6}, "673 K": {"along a": 26.7, "along b": 35.6, "along c": 107.0, "mean": 40.1}}, "at_295_K": {"mean_free_path_nm": {"along a": 4.02, "along b": 4.49, "along c": 4.07}, "current_weighted_mean_free_path_nm": {"along a": 5.29, "along b": 4.85, "along c": 4.76}}, "on_the_0_K_Fermi_surface": {"electron_phonon_coupling": 0.397, "transport_coupling": {"along a": 0.511, "along b": 0.384, "along c": 0.445}, "log_mean_phonon_meV": 20.8, "squared_plasma_energy_eV2": {"along a": 41.2, "along b": 26.0, "along c": 9.62}}}}, "mean_resistivity_at_295_K": {"range_across_methods_as_percent_of_their_mean": 20.0, "over_copper's_in_the_same_functional": {"r²SCAN": 8.79, "PBEsol": 8.45, "RPBE": 8.95}}, "convergence_in_r²SCAN_at_295_K": {"meshes": {"electrons": [30, 30, 30], "phonons": [6, 6, 6], "scattering": [24, 24, 24]}, "compared_with": {"electrons": [45, 45, 45], "phonons": [9, 9, 9], "scattering": [34, 34, 34]}, "largest_change_of_the_resistivity_along_an_axis_percent": -0.1}, "run_times": ["r²SCAN relaxation of the crystal, with a search for lower electronic states, in the DFT code (3 atoms): 1,203 s on 32 vCPUs (Intel Xeon).", "PBEsol relaxation of the crystal, with a search for lower electronic states, in the DFT code (3 atoms): 207 s on 32 vCPUs (AMD EPYC).", "RPBE relaxation of the crystal, with a search for lower electronic states, in the DFT code (3 atoms): 234 s on 32 vCPUs (AMD EPYC).", "r²SCAN phonons and phonon-limited resistivity, in the DFT code, 2 runs (3 atoms): 2,845 to 7,457 s each on 32 vCPUs (AMD EPYC, Intel Xeon).", "PBEsol phonons and phonon-limited resistivity, in the DFT code, 2 runs (3 atoms): 2,006 to 2,944 s each on 32 vCPUs (AMD EPYC, Intel Xeon).", "RPBE phonons and phonon-limited resistivity, in the DFT code, 2 runs (3 atoms): 1,939 to 2,557 s each on 32 vCPUs (AMD EPYC).", "r²SCAN phonons and phonon-limited resistivity, in the DFT code (3 atoms): 3,965 s on one H100."]}